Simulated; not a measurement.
{"formula": "BaSr(CO3)2", "space_group": "C2/c", "property": "band gap under pressure", "method": {"name": "r²SCAN, from cells of slightly less and more volume with the shape and atoms relaxed, at 0 K", "program": "dft", "known_error": "In our tests of r²SCAN on nine mostly stiff crystals without moments, the gap's dE/d ln V was on average 1.0 eV from the measured one and its dE/dP 7 meV per GPa, though a soft crystal's error per GPa can be many times that."}, "notes": ["The remaining notes are on the crystal's structure and ground state.", "The gap in r²SCAN is typically 20 to 30% too narrow, by our tests."], "caution": "Some of these results are doubtful; see the notes after them.", "structure": {"cell": {"a": 8.672, "b": 10.243, "c": 7.024, "beta": 111.14}, "sites": [["Ba", "4e", 0, 0.1452, 0.25], ["Sr", "4e", 0, 0.5985, 0.25], ["C", "8f", 0.2475, 0.3802, 0.28], ["O", "8f", 0.1074, 0.3809, 0.1302], ["O", "8f", 0.1711, 0.2266, 0.6656], ["O", "8f", 0.1997, 0.0135, 0.6187]], "relaxed_in": "r²SCAN", "starting_structure": "a calculated one from the Alexandria database"}, "values": {"gap_slope_with_pressure_meV_per_GPa": 78.6, "gap_slope_with_log_volume_eV": -4.7, "least_direct_gap_slope_with_log_volume_eV": null, "hydrostatic_bulk_modulus_GPa": 59.8}, "ground_state": {"method": "r²SCAN", "program": "dft", "energy_above_hull_meV_per_atom": 15, "band_gap_eV": 5.42, "magnetic_order": "none"}, "notes_on_the_results": {"notes": ["With 2% less and more volume (steps of 0.02 in ln V), and the shape and atoms relaxed, the pressure changes by +1.25 and −1.14 GPa, which is a bulk modulus of 59.8 GPa. Each 1% of volume changes a by 0.40%, b by 0.27% and c by 0.44%, and the angles too.", "The r²SCAN gap changes by +91 meV when squeezed and by −97 meV when stretched, so dE/d ln V is −4.70 eV and dE/dP is 78.6 meV per GPa.", "The least direct gap changes by +48 meV when squeezed and by −100 meV when stretched. Those make no single slope. The squeezed side alone gives a dE/d ln V of −2.41 eV and the stretched side −5.00, and neither counts as a result."]}, "run_times": {"this_property": ["r²SCAN relaxation in a fixed cell, 7 runs (20 atoms, 144 k-points): from 17 s (3 steps) to 26 s (5 steps) on 16 vCPUs (AMD EPYC), summing to 2.6 min.", "r²SCAN single point with band energies, 3 runs (20 atoms, 36 k-points, bands at 57 k-points): 11 to 15 s each on 16 vCPUs (AMD EPYC), summing to 39 s.", "Together these used 53 vCPU-minutes."]}}